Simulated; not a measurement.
{"formula": "TiNb2V", "space_group": "P4/mmm", "property": "Bader charges", "method": {"name": "r²SCAN, with Bader's analysis of the density", "program": "our DFT code", "known_error": "In our tests on over 100 crystals, our DFT code's and VASP's mean charges of an element differed by 0.01 e in the median, and by about 0.3 e at most, in perchlorates, where our DFT code's match a calculation with all the electrons."}, "notes": ["A Bader charge is not an oxidation state: in a salt it's usually smaller, and in an alloy it also counts how the atoms share the space.", "Our own script averages the atoms' charges, and gives any maximum of the density on a bond between two like atoms of a non-metal or metalloid to those atoms.", "Electrons between the atoms, as in an electride, count as an atom's unless the density has a maximum there.", "The remaining notes are on the crystal's structure and ground state.", "r²SCAN can give a metal moments that are too large, or that the real one lacks, and can choose the wrong order."], "structure": {"cell": {"a": 3.219, "c": 6.524}, "sites": [["Ti", "1a", 0, 0, 0], ["Nb", "2h", 0.5, 0.5, 0.2632], ["V", "1b", 0, 0, 0.5]], "relaxed_in": "r²SCAN", "starting_structure": "a calculated one from the Alexandria database"}, "values": {"mean_charges_e": {"Ti": 0.78, "Nb": -0.44, "V": 0.1}, "mean_basin_volumes_Å3": {"Ti": 12.6, "Nb": 20.5, "V": 14.0}}, "ground_state": {"method": "r²SCAN", "program": "our DFT code", "energy_above_hull_meV_per_atom": 73, "magnetic_order": "antiferromagnetic"}, "run_times": {"this_property": ["Our DFT code, r²SCAN single point with Bader charges (8 atoms, 640 k-points, spin-polarised): 26 s on 4 vCPUs (AMD EPYC)."]}}